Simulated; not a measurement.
{"formula": "AgVP2O7", "space_group": "P2_1/c", "property": "dielectric response", "method": {"name": "r²SCAN+U (U = 1 eV on V) finite displacements for the vibrations and the Born charges, by forces and Berry phases, and HSE06 perturbation theory for the electronic permittivity, at 0 K, in its magnetic order", "program": "dft", "known_error": "In our tests of this method on magnetic insulators in which HSE06 gave a value, most of them with a U, the electronic permittivity was typically 5% from the measured one (12 crystals, whose mean errors reached 10%), and the static one typically 7% (15, many measured at room temperature, whose mean errors reached 21%)."}, "notes": ["Perturbation theory here doesn't take r²SCAN with spin, so the electronic permittivity is HSE06's, on the same structure.", "The indices and the reflectance, at normal incidence, hold well below the gap and above the vibrations, and the polarisability is by Clausius and Mossotti's relation. A single permittivity is a mean over directions, and the single index and the reflectance follow from the mean electronic permittivity. The principal indices are listed lowest first, and the birefringence is their spread.", "Tensors have x along a and y in the plane of a and b, and a Born tensor is that of the atom at its site's listed position, with a row for each direction of the field. An element's sites are numbered in the structure's order.", "The listed frequencies are harmonic, at Γ and transverse, with each degenerate set given once. Stability away from Γ wasn't calculated.", "The remaining notes are on the crystal's structure and ground state.", "In our tests on oxides, the gap in r²SCAN with a U missed measured ones by 0.5 eV on average, and was about as often too wide as too narrow.", "r²SCAN+U can choose the wrong magnetic order, or give one to a crystal that really has none."], "structure": {"cell": {"a": 7.354, "b": 8.051, "c": 9.603, "beta": 111.98}, "sites": [["Ag", "4e", 0.203, 0.0281, 0.1855], ["V", "4e", 0.2386, 0.0071, 0.7491], ["P", "4e", 0.1747, 0.7077, 0.953], ["P", "4e", 0.4245, 0.2455, 0.0431], ["O", "4e", 0.0346, 0.586, 0.8441], ["O", "4e", 0.1396, 0.6121, 0.4003], ["O", "4e", 0.1873, 0.693, 0.1141], ["O", "4e", 0.318, 0.2047, 0.8778], ["O", "4e", 0.3087, 0.1366, 0.5974], ["O", "4e", 0.3807, 0.6543, 0.9443], ["O", "4e", 0.4913, 0.0898, 0.1416]], "relaxed_in": "r²SCAN+U (U = 1 eV on V)", "starting_structure": "a calculated one from the Materials Project"}, "values": {"static_permittivity": 8.75, "electronic_permittivity": 3.15, "ionic_permittivity": 5.6, "refractive_index": 1.78, "principal_refractive_indices": [1.763, 1.778, 1.787], "birefringence": 0.025, "reflectance_below_the_gap": 0.078, "electronic_polarisability_Å3_per_formula_unit": 13.2, "static_permittivity_tensor": [[7.05, 0, 0.96], [0, 9.61, 0], [0.96, 0, 9.59]], "electronic_permittivity_tensor": [[3.11, 0, 0.02], [0, 3.16, 0], [0.02, 0, 3.19]], "born_charges_e": [{"site": "Ag", "mean": 1.38, "tensor": [[1.54, 0.06, -0.07], [0.02, 1.36, 0.05], [-0.1, 0.1, 1.23]]}, {"site": "V", "mean": 3.87, "tensor": [[3.65, -0.2, 0.3], [-0.28, 3.91, -0.12], [0.41, 0.65, 4.05]]}, {"site": "P1", "mean": 4.0, "tensor": [[3.78, 0.25, 0.29], [0.64, 3.93, -0.35], [-0.03, 0.09, 4.3]]}, {"site": "P2", "mean": 4.04, "tensor": [[3.99, -0.06, 0.12], [-0.1, 3.85, 0.28], [-0.12, 0.06, 4.28]]}, {"site": "O1", "mean": -1.98, "tensor": [[-2.24, -0.8, -0.88], [-0.66, -1.72, -0.73], [-0.72, -0.78, -1.98]]}, {"site": "O2", "mean": -1.81, "tensor": [[-1.53, 0.15, 0.14], [0.2, -2.27, -0.68], [0.22, -0.53, -1.63]]}, {"site": "O3", "mean": -1.92, "tensor": [[-1.1, -0.15, 0.32], [-0.26, -1.86, 0.79], [0.4, 0.75, -2.79]]}, {"site": "O4", "mean": -1.96, "tensor": [[-1.08, -0.05, -0.27], [-0.04, -1.88, -0.85], [-0.22, -0.85, -2.92]]}, {"site": "O5", "mean": -1.83, "tensor": [[-1.91, -0.87, 0.56], [-0.82, -1.99, 0.58], [0.69, 0.58, -1.59]]}, {"site": "O6", "mean": -1.94, "tensor": [[-3.27, -0.29, -0.07], [-0.54, -1.38, -0.09], [-0.08, -0.1, -1.17]]}, {"site": "O7", "mean": -1.85, "tensor": [[-1.83, 0.38, -0.42], [0.43, -1.96, 0.73], [-0.44, 0.67, -1.77]]}], "infrared_active_frequencies_cm-1": [43, 43, 67, 74, 103, 119, 122, 131, 139, 148, 163, 176, 195, 215, 223, 224, 229, 247, 250, 258, 270, 285, 289, 297, 315, 340, 341, 351, 364, 370, 383, 403, 433, 434, 439, 471, 475, 503, 505, 528, 535, 557, 572, 590, 590, 605, 615, 717, 727, 912, 924, 1009, 1016, 1029, 1031, 1056, 1062, 1064, 1072, 1137, 1151, 1199, 1233], "permittivity_that_each_adds": [0.65, 0.56, 0.54, 0.14, 0.05, 0.06, 0.0, 0.05, 0.13, 0.02, 0.0, 0.0, 0.01, 0.11, 0.01, 0.03, 0.03, 0.05, 0.0, 0.01, 0.0, 0.08, 0.36, 0.01, 0.01, 0.08, 0.62, 0.11, 0.02, 0.07, 0.16, 0.08, 0.06, 0.07, 0.05, 0.0, 0.0, 0.25, 0.0, 0.0, 0.07, 0.02, 0.01, 0.03, 0.02, 0.09, 0.01, 0.05, 0.0, 0.16, 0.03, 0.02, 0.07, 0.05, 0.0, 0.07, 0.25, 0.01, 0.01, 0.01, 0.04, 0.04, 0.01], "other_optical_frequencies_cm-1": [39, 44, 59, 66, 78, 89, 104, 113, 120, 141, 142, 148, 155, 164, 173, 182, 183, 201, 206, 219, 234, 245, 262, 274, 288, 296, 305, 318, 327, 349, 365, 371, 375, 377, 421, 425, 439, 445, 476, 498, 507, 507, 529, 530, 564, 564, 576, 608, 609, 623, 733, 747, 923, 930, 1002, 1010, 1033, 1038, 1057, 1067, 1074, 1083, 1084, 1112, 1176, 1241], "highest_polar_longitudinal_frequency_cm-1": 1253}, "ground_state": {"method": "r²SCAN+U", "program": "dft", "energy_above_hull_meV_per_atom": 0, "magnetic_order": "ferromagnetic"}, "notes_on_the_results": {"notes": ["Of the 5.60 that the ions add to the mean permittivity, 0.65 comes from the vibration at 43 cm⁻¹ (kinetic energy 81% Ag), 0.62 from that at 341 cm⁻¹ (59% V and 39% O) and 0.56 from that at 43 cm⁻¹ (93% Ag). The polar vibrations' mean frequency, weighted by what each adds and taken over inverse squares, is 81 cm⁻¹.", "The lowest optical vibration's kinetic energy is 95% Ag, and the highest one's 61% O and 38% P.", "The structure's symmetry forbids piezoelectricity.", "For comparison, the crystal was relaxed again and calculated wholly in PBEsol, with a U of 2.4 eV on V. Its volume there is 0.2% smaller. Its gap on the k-mesh is then 1.58 eV. That gives a mean electronic permittivity of 3.71 and a static one of 10.4, with the lowest vibration at 32 cm⁻¹. That relaxation, and any run in PBEsol with phonons or Berry phases, count in this record's times, but not in its values."]}, "run_times": {"this_property": ["r²SCAN+U finite-difference Γ-point phonons with their ground state (44 atoms, 30 k-points, spin-polarised): 87 min on 16 vCPUs (Intel Xeon).", "r²SCAN+U single point with Berry-phase polarisation, 67 runs (44 atoms, 48 k-points, spin-polarised): 63 s to 4.0 min each on 16 vCPUs (Intel Xeon), summing to 2.6 h.", "HSE06 single point (44 atoms, 12 k-points, spin-polarised): 24 min on 16 vCPUs (Intel Xeon).", "HSE06 DFPT permittivity and Born charges with their ground state (44 atoms, 12 k-points, further k-points of its own for the field's response, spin-polarised): 31 min on 32 vCPUs (Intel Xeon).", "PBEsol+U single point, 3 runs (44 atoms, spin-polarised): from 16 s (3×3×3 k-mesh) to 61 s (72 k-points) on 16 vCPUs (Intel Xeon), summing to 1.8 min.", "PBEsol+U search for the lowest filling of the orbitals (44 atoms, 6 k-points, spin-polarised, light settings): 1.9 min on 4 vCPUs (AMD EPYC).", "PBEsol+U relaxation (44 atoms, 3×3×3 k-mesh, spin-polarised, 7 steps): 54 s on 16 vCPUs (Intel Xeon).", "PBEsol+U single point with band energies, 2 runs (44 atoms, 72 k-points, spin-polarised): 62 s (bands at 35 k-points) and 2.0 min (bands at 89 k-points) on 16 vCPUs (Intel Xeon).", "PBEsol+U DFPT Γ-point phonons, permittivity and Born charges with their ground state (44 atoms, 30 k-points, further k-points of its own for the field's response, spin-polarised): 7.1 min on 16 vCPUs (AMD EPYC).", "Together these used 91 vCPU-hours."]}}